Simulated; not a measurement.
{"step": "H2O* + I* → HI* + OH*", "face": "NiSi(010)", "about": "Part of a network of reactions for the thermal atomic layer deposition of NiSi on itself. The slab was cut from the crystal at rev-vdW-DF2's lattice (a = 5.156, b = 3.364, c = 5.600 Å), and is 6.7 Å thick, with its lowest 40% of atoms held and Ni and Si outermost. In rev-vdW-DF2 its surface energy is 16% above that of the lowest face that was tried, (111), at chemical potentials midway between those of the film's equilibria with its two neighbouring solids. In rev-vdW-DF2's tests of this slab with Cl, CO and an adatom, a finer k-mesh than the energies' moved an energy of adsorption by up to 0.01 eV (0.9%), a wider cell (where the site was the same) by 0.05 eV (3.9%), and more held layers by 0.03 eV (2.3%), where the percentages are of those energies' mean size. Large adsorbates in the wide cell also shift the top atoms sideways, by up to 0.5 Å, which those tests don't cover. ", "method": "Plane-wave PAW DFT in our DFT code. rev-vdW-DF2 made the structures and vibrations, from starts that learned potentials proposed, and r²SCAN+rVV10, optB88-vdW and RPBE are single points on those structures. optB88-vdW is close kin to rev-vdW-DF2, so their agreement shows little, and RPBE has no dispersion, so it binds large fragments too weakly. A star marks what is adsorbed. Each fragment is alone in its cell on a clean face, where a film that grows is crowded and rough. Energies are electronic, with no zero-point energy unless they say so. The slab is Ni40Si40, with its lowest 32 atoms held, in a cell of 1.16 nm² by 22.5 Å, with a dipole correction. Its k-mesh is 2×2 shifted for structures and 3×3 shifted for energies, which are extrapolated from a Gaussian smearing of 0.2 eV. Each energy had a search for lower electronic states. rev-vdW-DF2's also tested for a magnet, and the other methods have spin only where it found one. Wavenumbers are with the slab held still, so by the reduced mass the stretch of a bond to one of its atoms is too low, by up to about half where that atom is much the lighter. Reactants and products are each at their lowest found, and apart, from runs that aren't among those timed here. Atoms count as bonded within 1.22 times the sum of their covalent radii plus 0.1 Å, and hollows of different stacking aren't told apart.", "search": "The learned potential PET-MAD began 36 scans and 80 guesses with the bonds half made, and refined the lowest. Another learned potential climbed from 32 copies of the lowest tops. DFT tried 2 of the lowest paths, and a lower one may exist. Moves between sites and conformers are taken to be faster than the step. One calculator jumped between all these structures, which is the likely cause of any warning on its trajectory's energy.", "known_errors": ["Against 15 barriers of small molecules on Ru, Rh, Ir and NiAl, derived from measurements (three are those of functionals that match molecular beams, one of them RPBE), the mean absolute error was 0.41 eV (46% of the mean size) in rev-vdW-DF2, 0.50 (55%) in r²SCAN+rVV10, 0.35 (39%) in optB88-vdW and 0.16 (18%) in RPBE. On average rev-vdW-DF2 put the 7 from the gas 0.56 eV (77%) too low, the 5 splittings on the surface 0.29 eV (31%) too low and the 3 recombinations 0.28 eV (22%) too high. In rev-vdW-DF2, 29 differences between them of over 0.2 eV (0.87 on average) were 58% off, and 86% had the right sign. So rev-vdW-DF2 missed our pass mark (0.2 eV and 25%, with differences under 50% off and 85% right in sign). RPBE met it. Trends between faces are barely tested. No measured case had a halogen, a precursor or a large ligand, or was on Mo or a silicide.", "A random 162 steps were searched again on PET-MAD alone, about three times as hard and from another seed. In rev-vdW-DF2 its top was over 0.1 eV lower (about 14% of a typical barrier) in 24, and that much higher in 11. Only 10 of the lower ones were converged saddles that lead to the products, and those were at most 0.5 eV lower.", "As a test of the program alone, VASP made r²SCAN+rVV10 single points on the same structures for 1099 steps of smaller fragments without spin. Its barriers differed from our DFT code's by a mean 0.004 eV (0.6% of their mean size), and by at most 0.03."], "outcome": "The top is a saddle that was converged on DFT's forces, with a negative curvature along its mode. DFT relaxations from its two sides gave the structures before and after it. Those could stop at 0.05 eV/Å, so either may be a shelf and no true minimum.", "top_above_the_reactants_eV": {"r²SCAN+rVV10": 1.03, "optB88-vdW": 0.8, "RPBE": 0.91}, "reaction_energy_eV": {"rev-vdW-DF2": 0.55, "r²SCAN+rVV10": 0.63, "optB88-vdW": 0.46, "RPBE": 0.47, "range": "0.17 eV, 32% of their mean size (0.17 eV without RPBE)", "signs": "agree"}, "rates": {"about": "By transition-state theory, at kT/h over the highest in free energy of the top and the two sides, with no tunnelling, diffusion or count of equivalent paths. Where two fragments meet, a constant is per site, and is to be multiplied by both coverages. The adsorbate's atoms vibrate harmonically on a rigid slab, with imaginary modes and those under 50 cm⁻¹ raised to that, which understates the entropy of what is loosely bound.", "°C": [200, 300, 400], "forward": {"rev-vdW-DF2_zero_point_change_to_the_top_eV": -0.12, "rev-vdW-DF2_prefactor_over_the_top_at_300_°C_per_s": "4.6e+12", "log10_rate_constant_per_s": {"rev-vdW-DF2": [4.5, 6.0, 7.0], "r²SCAN+rVV10": [2.9, 4.6, 5.9], "optB88-vdW": [5.4, 6.7, 7.6], "RPBE": [4.2, 5.7, 6.8], "range": [2.5, 2.1, 1.7], "range_without_RPBE": [2.5, 2.1, 1.7]}}, "backward": {"rev-vdW-DF2_zero_point_change_to_the_top_eV": 0.0, "rev-vdW-DF2_prefactor_over_the_top_at_300_°C_per_s": "1.2e+12", "log10_rate_constant_per_s": {"rev-vdW-DF2": [8.6, 9.2, 9.6], "r²SCAN+rVV10": [7.8, 8.5, 9.1], "optB88-vdW": [8.5, 9.1, 9.5], "RPBE": [7.4, 8.2, 8.8], "range": [1.2, 1.0, 0.8], "range_without_RPBE": [0.8, 0.7, 0.5]}}}, "in_rev-vdW-DF2": {"apart": {"H2O*": "O to 1 Si", "I*": "I to 1 Ni and 2 Si", "HI*": "I to 1 Ni", "OH*": "O to 1 Si"}, "along_the_path": {"before": {"eV_against_the_top_on_the_structures_mesh": -0.94, "parting_O1–H2_Å": 1.01, "forming_H2–I4_Å": 2.4, "bonded": "O to 1 Si; I to 1 Ni"}, "top": {"eV_against_the_top_on_the_structures_mesh": 0.0, "parting_O1–H2_Å": 2.95, "forming_H2–I4_Å": 1.66, "bonded": "O to 2 Si; I to 1 Ni"}, "after": {"eV_against_the_top_on_the_structures_mesh": -0.03, "parting_O1–H2_Å": 3.14, "forming_H2–I4_Å": 1.66, "bonded": "O to 2 Si; I to 1 Ni"}}, "at_the_top": {"bonds_to_the_slab_Å": {"O1–Si(s)": [1.81, 2.17], "I4–Ni(s)": [2.65]}, "own_bonds_Å": {"O1–H3": 0.99, "H2–I4": 1.66}, "bader_charge_e": -0.76, "bader_charges_e": {"O1": -1.39, "H2": -0.07, "H3": 0.55, "I4": 0.15}, "work_function_eV": {"clean": 5.01, "with_it": 4.5}, "d_band_centre_of_the_bonded_atoms_when_clean_eV": -1.77, "largest_move_of_a_slab_atom_Å": 0.31, "wavenumbers_cm-1": "112i 25 51 76 204 243 392 433 528 869 1969 3424", "structure_Å": "O1 0.00 0.00 1.24; H2 1.79 0.62 3.50; H3 -0.74 -0.61 1.48; I4 2.37 1.85 2.54; Si(s) 1.14 -0.68 0.01; Si(s) -0.92 1.52 0.00; Ni(s) 2.84 0.89 0.12"}}, "run_times": ["a search for a fragment's poses with the learned potential PET-MAD (83 atoms): 183 s on 16 vCPUs (AMD EPYC).", "a search for a step's saddles with the learned potential PET-MAD (84 atoms): 5,624 s on 16 vCPUs (Intel Xeon).", "rev-vdW-DF2 search for a saddle and its ends in our DFT code, with the learned potential PET-MAD choosing the steps, 2 runs (84 atoms): 200 to 1,059 s each on 16 vCPUs (AMD EPYC, Intel Xeon).", "rev-vdW-DF2 relaxation of a slab in our DFT code (80 atoms): 40 s on 16 vCPUs (Intel Xeon).", "rev-vdW-DF2 single point on a slab in our DFT code, with a search for lower electronic states, 3 runs (80 to 84 atoms): 25 to 288 s each on 16 vCPUs (AMD EPYC, Intel Xeon).", "r²SCAN+rVV10 single point on a slab in our DFT code, with a search for lower electronic states, 2 runs (80 to 84 atoms): 150 to 243 s each on 16 vCPUs (AMD EPYC, Intel Xeon).", "optB88-vdW single point on a slab in our DFT code, with a search for lower electronic states, 2 runs (80 to 84 atoms): 48 to 89 s each on 16 vCPUs (Intel Xeon).", "RPBE single point on a slab in our DFT code, with a search for lower electronic states, 2 runs (80 to 84 atoms): 28 to 29 s each on 16 vCPUs (AMD EPYC).", "searches for saddles and their ends with a learned potential, and not DFT (84 atoms): 21 s on one shared H100.", "rev-vdW-DF2 force constants of an adsorbate by finite differences in our DFT code (84 atoms): 390 s on 16 vCPUs (Intel Xeon)."]}